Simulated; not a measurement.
{"formula": "HfZr3Ge2", "space_group": "Fmm2", "property": "electric field gradients and quadrupole couplings", "method": {"name": "r²SCAN", "program": "dft", "known_error": "In our tests on 74 crystals, 83 quadrupole couplings of various elements lay typically 10% from the measured ones, and within 25% four times in five, though small ones can be far off."}, "notes": ["The gradients are for atoms at rest. Vzz is the tensor's principal value of largest size. A coupling is the size of eQVzz/h, for the isotope's tabulated quadrupole moment Q (Stone, IAEA, INDC(NDS)-0833, 2021). A site's number counts its element's sites in the structure's order.", "Spin–orbit coupling is left out, which can move the gradients at and beside Hf. In our tests it moved some heavy elements' by next to nothing, and Bi's in Bi₂Se₃ by over half."], "caution": "Some of these results are doubtful; see the notes after them.", "values": {"sites": {"Hf": {"Vzz_1e21_V_per_m2": -4.21, "asymmetry": 0.54, "isotope": "177Hf", "quadrupole_coupling_size_MHz": 343, "highest_NQR_line_MHz": 71.2}, "Zr1": {"Vzz_1e21_V_per_m2": 1.59, "asymmetry": 0.92, "isotope": "91Zr", "quadrupole_coupling_size_MHz": 6.77, "highest_NQR_line_MHz": 1.81}, "Zr2": {"Vzz_1e21_V_per_m2": 2.63, "asymmetry": 0.32, "isotope": "91Zr", "quadrupole_coupling_size_MHz": 11.2, "highest_NQR_line_MHz": 3.29}, "Ge": {"Vzz_1e21_V_per_m2": 13.4, "asymmetry": 0.02, "Vzz_axis": "along a (towards a neighbouring Ge)", "isotope": "73Ge", "quadrupole_coupling_size_MHz": 63.3, "highest_NQR_line_MHz": 10.6}}}, "structure": {"cell": {"a": 5.379, "b": 9.386, "c": 9.425}, "sites": [["Hf", "4a", 0, 0, 0], ["Zr", "4a", 0, 0, 0.313], ["Zr", "8c", 0, 0.1556, 0.656], ["Ge", "8b", 0.25, 0.25, 0.4064]], "relaxed_in": "r²SCAN", "starting_structure": "a calculated one from the Open Quantum Materials Database"}, "ground_state": {"method": "r²SCAN", "program": "dft", "energy_above_hull_meV_per_atom": 2, "magnetic_order": "none"}, "notes_on_the_results": {"notes": ["By Löwdin's projections, Ge's p orbital along the axis of Vzz holds 0.85 electrons, and the two across it 1.15 each on average. These counts move charge from anions to cations, so they compare only between sites with like neighbours, and to about 0.03 electron. In our tests such counts followed large changes of a gradient, but not always those of about 10%.", "At Hf, Zr1 and Zr2, a coarser mesh of k-points may change the gradient by up to a quarter, or by 0.04 × 10²¹ V/m² where it is small.", "Where the asymmetry is near 1, Vzz's sign and axis say little."]}, "run_times": {"this_property": ["r²SCAN single point with electric field gradients (6 atoms, 15×15×15 k-mesh): 27 s on 16 vCPUs (AMD EPYC).", "r²SCAN single point with electric field gradients (6 atoms, 1,536 k-points): 56 s on 4 vCPUs (AMD EPYC).", "r²SCAN single point (6 atoms, 9×9×9 k-mesh): 34 s on 4 vCPUs (AMD EPYC).", "Together these used 13 vCPU-minutes."]}}